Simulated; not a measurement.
{"formula": "RbTl2YI6", "space_group": "R3", "property": "Bader charges", "method": {"name": "r²SCAN+rVV10, with Bader's analysis of the density", "program": "our DFT code", "known_error": "In our tests on over 100 crystals, our DFT code's and VASP's mean charges of an element differed by 0.01 e in the median, and by about 0.3 e at most, in perchlorates, where our DFT code's match a calculation with all the electrons."}, "notes": ["A Bader charge is not an oxidation state: in a salt it's usually smaller, and in an alloy it also counts how the atoms share the space.", "Our own script averages the atoms' charges, and gives any maximum of the density on a bond between two like atoms of a non-metal or metalloid to those atoms.", "The values leave out spin–orbit coupling.", "The remaining notes are on the crystal's structure and ground state.", "The gap of a halide in r²SCAN+rVV10 is typically 25 to 35% too narrow, by our tests.", "With spin–orbit coupling a gap in r²SCAN+rVV10 is usually too narrow, so it needn't be nearer the real one than the gap without."], "values": {"mean_charges_e": {"Rb": 0.83, "Tl": 0.62, "Y": 1.99, "I": -0.68}, "mean_basin_volumes_Å3": {"Rb": 29.5, "Tl": 34.6, "Y": 16.1, "I": 54.5}}, "structure": {"cell": {"a": 8.65, "c": 21.515}, "sites": [["Rb", "3a", 0, 0, 0], ["Tl", "3a", 0, 0, 0.1985], ["Tl", "3a", 0, 0, 0.7198], ["Y", "3a", 0, 0, 0.5148], ["I", "9b", 0.0624, 0.3605, 0.1032], ["I", "9b", 0.0621, 0.6796, 0.2684]], "relaxed_in": "r²SCAN+rVV10", "starting_structure": "a calculated one from the Alexandria database"}, "ground_state": {"method": "r²SCAN+rVV10", "program": "our DFT code", "energy_above_hull_meV_per_atom": 53, "magnetic_order": "none"}, "notes_on_the_results": {"notes": ["The basins leave out 5% of the cell, where the density is under 0.001 electrons per bohr³."]}, "run_times": {"this_property": ["Our DFT code, r²SCAN+rVV10 single point with Bader charges (10 atoms, 98 k-points): 58 s on 4 vCPUs (Intel Xeon)."]}}